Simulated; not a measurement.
{"formula": "CsCe2CuS4", "space_group": "Cmcm", "property": "magnetic ordering temperature, exchange couplings and magnons", "method": {"name": "r²SCAN+rVV10 fit to collinear orders' energies, with a classical Monte Carlo", "program": "The DFT code and UppASD 6.0.2", "known_error": "Our tests had too few crystals with such spins to give its error."}, "notes": ["These values belong to the calculated collinear order, which may well not be the real one, and another order would have others.", "The couplings are from the energies of collinear orders, with the relaxed crystal held. 17 runs were made, in cells of up to 32 atoms. The k-meshes have 20 to 48 points.", "The Curie–Weiss temperature is much rougher than an ordering temperature, and can have the wrong sign where couplings compete.", "With the same couplings, quantum spins S would have mean-field and Curie–Weiss temperatures (S + 1)/S times as large as these classical ones.", "The remaining notes are on the crystal's structure and ground state.", "r²SCAN leaves the 4f electron of trivalent Ce at the Fermi level, which can make an insulator a metal. A partly filled 4f shell has several states in r²SCAN, and a calculation can end in one that is up to 0.1 eV per atom above the lowest.", "Beside the open 4f shell of trivalent Ce, Eu or Yb, the gap in r²SCAN+rVV10 usually opens at the 4f levels, and was 4 to 8 times too narrow in our tests on five oxides.", "r²SCAN+rVV10 can choose the wrong magnetic order, or give one to a crystal that really has none."], "caution": "Some of these results are doubtful; see the notes after them.", "values": {"curie_temperature_K": null}, "structure": {"cell": {"a": 4.126, "b": 14.438, "c": 14.072}, "sites": [["Cs", "4c", 0, 0.1024, 0.25], ["Ce", "8f", 0, 0.3656, 0.059], ["Cu", "4c", 0, 0.8308, 0.25], ["S", "4a", 0, 0, 0], ["S", "4c", 0, 0.4144, 0.25], ["S", "8f", 0, 0.2574, 0.6112]], "relaxed_in": "r²SCAN+rVV10", "starting_structure": "a calculated one, made by putting other elements into a structure from the Materials Project or the Crystallography Open Database and relaxing it with the learned potential PET-OMat"}, "ground_state": {"method": "r²SCAN+rVV10", "program": "dft", "energy_above_hull_meV_per_atom": 0, "magnetic_order": "ferrimagnetic", "kind_of_order_is_decided_in_this_method": false}, "notes_on_the_results": {"notes": ["Those differ slightly, which adds to the error of any difference between the runs, and can by itself fail a check.", "The fit is too poor for any of the figures below to be given as a value. Such a misfit comes from couplings of more than two spins, from orbitals that are filled differently in different orders, or from longer couplings than could be fitted.", "They are fitted to E = −Σ J e·e over pairs of unit vectors, so a positive J favours parallel spins. There are 7 couplings, out to 7.5 Å, which take in those of longer bonds. Of the couplings, 5 are too small to tell from none, and taken as none. The fit has no separate term for one bond within that reach, at 7.23 Å, so its coupling is either missing or taken in by others. The model lacks a coupling between spins two steps apart along a row of neighbours, at 8.3 Å, which no order in a merely doubled cell can show. The fit misses the energies by 0.14 meV per spin, where those energies span 1.1 meV per spin. The spins are Ce 1.0 μB, by the orders' net moments. Spin–orbit coupling is left out, and the functional describes the f moments of Ce badly, so what follows may be far from the truth.", "The chief couplings in meV, each with the first atom's number of such neighbours and how their spins lie: Ce–Ce −0.42 (1 at 5.37 Å, half opposed), −0.20 (2 at 5.90 Å, half opposed).", "All of one atom's couplings add up to: Ce 0.00 meV. In such a sum each counts as positive where it favours this order. In the model, parallel spins lie 0.41 meV per spin above this order, with the structure held.", "Cooled in UppASD, the model ends in a spiral or canted state, 0.41 meV per spin below this order. In that state the Ce–Ce pairs at 5.37 Å that are parallel in this order have a mean cosine of −1.00, and the Ce–Ce pairs at 5.90 Å that are parallel in this order have a mean cosine of −1.00.", "In a classical Monte Carlo (UppASD) the cooled state orders at 1.1 K, against 3.2 K in mean field. That state isn't the collinear order that was calculated. In one direction its order has next to no stiffness, since its layers or chains are hardly coupled or since couplings cancel, and a lone layer or chain of such spins never quite orders. So the Monte Carlo's figure is only an estimate: the temperature at which the order spreads across the finite sample that was simulated, or across one of its layers. Whether and where the real crystal orders would depend on its anisotropy and on quantum fluctuations, which are left out. The Curie–Weiss temperature is −3.2 K for these classical spins. In a ferrimagnet the Curie–Weiss temperature describes only the susceptibility far above the transition, and says little about the transition itself.", "The remaining notes are on the crystal's structure and ground state.", "The magnetic order is undecided, since the lowest states are too close to rank with confidence.", "The gap depends on the order: in r²SCAN+rVV10 and on the same k-points, another state, with opposed spins and no net moment, has a gap that is 0.10 eV wider."]}, "run_times": {"this_property": ["r²SCAN+rVV10 single point, 5 runs (spin-polarised): from 2.1 min (32 atoms, 24 k-points) to 6.0 min (16 atoms, 48 k-points) on 16 vCPUs (Intel Xeon), summing to 15 min.", "r²SCAN+rVV10 single point, 12 runs (spin-polarised): from 12 s (16 atoms, 48 k-points) to 84 s (32 atoms, 40 k-points) on 16 vCPUs (Intel Xeon), summing to 7.8 min.", "UppASD, classical Heisenberg Monte Carlo temperature scan with the model's ground state (4 spins and 6 couplings per cell, supercells of some thousands of spins): 27 s on 16 vCPUs (AMD EPYC).", "Together these used 6.2 vCPU-hours."]}}